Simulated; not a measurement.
{"formula": "TmPdSn", "space_group": "Pnma", "property": "Bader charges", "method": {"name": "r²SCAN, with Bader's analysis of the density", "program": "our DFT code", "known_error": "In our tests on ten compounds of lanthanides with 4f in the core, our DFT code's charge on the lanthanide was 0.03 to 0.08 e higher than VASP's, and no other element's differed by more."}, "notes": ["A Bader charge is not an oxidation state: in a salt it's usually smaller, and in an alloy it also counts how the atoms share the space.", "Our own script averages the atoms' charges, and gives any maximum of the density on a bond between two like atoms of a non-metal or metalloid to those atoms.", "Electrons between the atoms, as in an electride, count as an atom's unless the density has a maximum there.", "The values leave out spin–orbit coupling.", "The remaining notes are on the crystal's structure and ground state.", "Tm is calculated as trivalent, with its 4f electrons held in the core, so their moment and levels are left out. Its PAW file is pslibrary's, regenerated with an added f projector that was set by agreement with VASP.", "The ground state's values with spin–orbit coupling are our DFT code's without it, plus the changes that VASP finds in r²SCAN, since our DFT code can't add it with our PAW files that hold 4f electrons in the core."], "structure": {"cell": {"a": 7.079, "b": 4.588, "c": 7.876}, "sites": [["Tm", "4c", 0.009, 0.25, 0.2084], ["Pd", "4c", 0.2956, 0.25, 0.9173], ["Sn", "4c", 0.1982, 0.25, 0.5885]], "relaxed_in": "r²SCAN", "starting_structure": "a calculated one from the Open Quantum Materials Database"}, "values": {"mean_charges_e": {"Tm": 1.64, "Pd": -1.23, "Sn": -0.41}, "mean_basin_volumes_Å3": {"Tm": 16.3, "Pd": 23.4, "Sn": 24.2}}, "ground_state": {"method": "r²SCAN", "program": "our DFT code", "energy_above_hull_meV_per_atom": 15, "magnetic_order_without_4f_moments": "none"}, "notes_on_the_results": {"notes": ["The remaining notes are on the crystal's structure and ground state.", "The crystal lies 15 meV per atom above another structure of this formula, one from the Materials Project in space group P-62m."]}, "run_times": {"this_property": ["Our DFT code, r²SCAN single point with Bader charges (12 atoms, 360 k-points): 15 s on 16 vCPUs (AMD EPYC)."]}}